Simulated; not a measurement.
{"formula": "BaMn2O(PO4)2", "space_group": "C2", "property": "dielectric response", "method": {"name": "r²SCAN+U (U = 1.7 eV on Mn) finite displacements for the vibrations and the Born charges, by forces and Berry phases, and HSE06 perturbation theory for the electronic permittivity, at 0 K, in its magnetic order", "program": "dft", "known_error": "In our tests of this method on magnetic insulators in which HSE06 gave a value, most of them with a U, the electronic permittivity was typically 5% from the measured one (12 crystals, whose mean errors reached 10%), and the static one typically 7% (15, many measured at room temperature, whose mean errors reached 21%)."}, "notes": ["Perturbation theory here doesn't take r²SCAN with spin, so the electronic permittivity is HSE06's, on the same structure.", "The indices and the reflectance, at normal incidence, hold well below the gap and above the vibrations, and the polarisability is by Clausius and Mossotti's relation. A single permittivity is a mean over directions, and the single index and the reflectance follow from the mean electronic permittivity. The principal indices are listed lowest first, and the birefringence is their spread.", "Tensors have x along a and y in the plane of a and b, and a Born tensor is that of the atom at its site's listed position, with a row for each direction of the field. An element's sites are numbered in the structure's order.", "The listed frequencies are harmonic, at Γ and transverse, with each degenerate set given once. Stability away from Γ wasn't calculated.", "The static permittivity is for a cell that keeps its shape, so it leaves out any part from a piezoelectric strain.", "The remaining notes are on the crystal's structure and ground state.", "In our tests on oxides, the gap in r²SCAN with a U missed measured ones by 0.5 eV on average, and was about as often too wide as too narrow.", "r²SCAN+U can choose the wrong magnetic order, or give one to a crystal that really has none."], "caution": "The crystal's structure or ground state is in some doubt; see the notes after the results.", "structure": {"cell": {"a": 8.942, "b": 4.941, "c": 8.478, "beta": 94.84}, "sites": [["Ba", "2a", 0, 0, 0], ["Mn", "4c", 0.1456, 0.4986, 0.6187], ["P", "4c", 0.1659, 0.4821, 0.2549], ["O", "2b", 0, 0.6779, 0.5], ["O", "4c", 0.0061, 0.4435, 0.7853], ["O", "4c", 0.2126, 0.3465, 0.4185], ["O", "4c", 0.2009, 0.787, 0.2568], ["O", "4c", 0.2527, 0.8309, 0.8671]], "relaxed_in": "r²SCAN+U (U = 1.7 eV on Mn)", "starting_structure": "a calculated one from the Materials Project"}, "values": {"static_permittivity": 8.77, "electronic_permittivity": 3.17, "ionic_permittivity": 5.59, "refractive_index": 1.78, "principal_refractive_indices": [1.707, 1.782, 1.854], "birefringence": 0.147, "reflectance_below_the_gap": 0.079, "electronic_polarisability_Å3_per_formula_unit": 18.7, "static_permittivity_tensor": [[8.8, 0, 0.24], [0, 8.53, 0], [0.24, 0, 8.97]], "electronic_permittivity_tensor": [[3.43, 0, 0.05], [0, 2.91, 0], [0.05, 0, 3.19]], "born_charges_e": [{"site": "Ba", "mean": 2.92, "tensor": [[2.89, 0, 0.16], [0, 2.55, 0], [0.05, 0, 3.33]]}, {"site": "Mn", "mean": 2.92, "tensor": [[3.49, -0.51, -0.2], [-0.23, 2.49, -0.02], [-0.01, -0.3, 2.78]]}, {"site": "P", "mean": 3.39, "tensor": [[3.47, 0.87, -0.22], [0.09, 3.61, -0.27], [-0.42, 0.17, 3.1]]}, {"site": "O1", "mean": -1.29, "tensor": [[-1.81, 0, -0.61], [0, -0.94, 0], [-0.46, 0, -1.12]]}, {"site": "O2", "mean": -1.79, "tensor": [[-2.51, 0.16, 0.28], [0.07, -1.22, 0.01], [0.46, 0.28, -1.64]]}, {"site": "O3", "mean": -1.68, "tensor": [[-1.38, 0.48, 0.53], [0.48, -1.62, 0.14], [0.09, 0.21, -2.03]]}, {"site": "O4", "mean": -1.9, "tensor": [[-1.74, -1.15, -0.56], [-0.64, -2.57, -0.16], [-0.47, -0.36, -1.38]]}, {"site": "O5", "mean": -1.76, "tensor": [[-1.87, 0.02, 0.39], [-0.12, -1.5, 0.22], [0.56, 0.29, -1.92]]}], "infrared_active_frequencies_cm-1": [79, 91, 94, 98, 118, 140, 157, 176, 186, 204, 232, 247, 258, 274, 299, 305, 339, 341, 369, 408, 409, 486, 497, 536, 543, 560, 595, 600, 623, 636, 674, 928, 939, 956, 961, 998, 998, 1102, 1133], "permittivity_that_each_adds": [0.03, 0.49, 0.77, 0.41, 0.84, 0.01, 0.29, 0.29, 0.16, 0.28, 0.02, 0.1, 0.06, 0.07, 0.0, 0.07, 0.0, 0.55, 0.14, 0.04, 0.01, 0.02, 0.0, 0.08, 0.07, 0.0, 0.11, 0.05, 0.09, 0.0, 0.06, 0.06, 0.0, 0.12, 0.0, 0.13, 0.07, 0.07, 0.03], "other_optical_frequencies_cm-1": [], "highest_polar_longitudinal_frequency_cm-1": 1161}, "ground_state": {"method": "r²SCAN+U", "program": "dft", "energy_above_hull_meV_per_atom": 30, "magnetic_order": "ferromagnetic", "kind_of_order_is_decided_in_this_method": false}, "notes_on_the_results": {"notes": ["Of the 5.59 that the ions add to the mean permittivity, 0.84 comes from the vibration at 118 cm⁻¹ (kinetic energy 60% Ba and 25% O), 0.77 from that at 94 cm⁻¹ (49% Ba, 34% O and 10% P) and 0.55 from that at 341 cm⁻¹ (63% O and 35% Mn). The lowest vibration that adds 0.1 or more is at 91 cm⁻¹ (63% Ba, 19% O and 13% Mn), and adds 0.49. The polar vibrations' mean frequency, weighted by what each adds and taken over inverse squares, is 137 cm⁻¹.", "The lowest optical vibration's kinetic energy is 49% O, 28% Mn and 17% Ba, and the highest one's 59% O and 41% P.", "For comparison, the crystal was relaxed again and calculated wholly in PBEsol, with a U of 3.9 eV on Mn. Its volume there is the same. That gives a mean electronic permittivity of 3.68 and a static one of 9.33, with the lowest vibration at 79 cm⁻¹. That relaxation, and any run in PBEsol with phonons or Berry phases, count in this record's times, but not in its values.", "The remaining notes are on the crystal's structure and ground state.", "The magnetic order is undecided, since the lowest states are too close to rank with confidence."]}, "run_times": {"this_property": ["r²SCAN+U finite-difference Γ-point phonons with their ground state (14 atoms, 96 k-points, spin-polarised): 16 min on 16 vCPUs (AMD EPYC).", "r²SCAN+U single point with Berry-phase polarisation, 43 runs (14 atoms, 144 k-points, spin-polarised): 39 to 72 s each on 16 vCPUs (AMD EPYC), summing to 39 min.", "HSE06 single point (14 atoms, 24 k-points, spin-polarised): 2.0 min on 16 vCPUs (AMD EPYC).", "HSE06 DFPT permittivity and Born charges with their ground state (14 atoms, 24 k-points, spin-polarised): 13 min on 16 vCPUs (AMD EPYC).", "PBEsol+U single point, 4 runs (14 atoms, spin-polarised): from 11 s (30 k-points, light settings) to 15 s (48 k-points) on 4 vCPUs (AMD EPYC), summing to 52 s.", "PBEsol+U single point (14 atoms, 240 k-points, spin-polarised): 14 s on 16 vCPUs (AMD EPYC).", "PBEsol+U search for the lowest filling of the orbitals, 2 runs (14 atoms, 18 k-points, spin-polarised, light settings): 9 s each on 4 vCPUs (AMD EPYC).", "PBEsol+U relaxation (14 atoms, 48 k-points, spin-polarised, 7 steps): 16 s on 16 vCPUs (AMD EPYC).", "PBEsol+U single point with band energies, 3 runs (14 atoms, 240 k-points, spin-polarised): from 15 s (bands at 21 k-points) to 32 s (bands at 107 k-points) on 16 vCPUs (AMD EPYC), summing to 64 s.", "PBEsol+U DFPT Γ-point phonons, permittivity and Born charges with their ground state (14 atoms, 120 k-points, 240-point k-mesh for the field's response in a reduced basis, spin-polarised): 12 min on 16 vCPUs (AMD EPYC).", "Together these used 23 vCPU-hours."]}}